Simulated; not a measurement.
{"formula": "CsSrVSe4", "space_group": "P2_1/m", "property": "band gap", "method": {"name": "HSE06, without phonons or spin–orbit coupling, but for the values that name the coupling", "program": "dft", "known_error": "We have no test on such crystals, and in our tests on other compounds of early transition metals HSE06 was usually wider than the measured gap, mostly an edge of absorption, by 0.4 to 1.0 eV."}, "notes": ["HSE06's band edges were sought on its k-mesh, at points where the ground state's bands lie at or near their edges, and where its own levels pointed to a narrower gap. So a place that symmetry doesn't fix is usually taken from those bands, and is only rough.", "Coordinates of k are in the reciprocal axes of the conventional cell."], "values": {"band_gap_eV": 1.86, "gap_type": "indirect", "valence_top_at": "zone-boundary point k = (0.5, 0, −0.5)", "conduction_bottom_at": "Γ", "least_direct_gap_eV": 1.98, "least_direct_gap_at": "near k = (0.25, 0, −0.13)", "band_gap_with_spin_orbit_eV": 1.85}, "structure": {"cell": {"a": 6.677, "b": 7.067, "c": 9.96, "beta": 110.24}, "sites": [["Cs", "2e", 0.1964, 0.25, 0.42], ["Sr", "2e", 0.2799, 0.25, 0.9661], ["V", "2e", 0.6824, 0.25, 0.8113], ["Se", "2e", 0.8723, 0.25, 0.0493], ["Se", "2e", 0.893, 0.25, 0.676], ["Se", "4f", 0.4625, 0.5058, 0.7616]], "relaxed_in": "r²SCAN+rVV10", "starting_structure": "a calculated one from the Alexandria database"}, "ground_state": {"method": "r²SCAN+rVV10", "program": "dft", "energy_above_hull_meV_per_atom": 0, "band_gap_eV": 1.22, "magnetic_order": "none"}, "notes_on_the_results": {"notes": ["The gap with spin–orbit coupling is HSE06's, less the 0.01 eV that the coupling takes from the gap in r²SCAN on this structure."]}, "run_times": {"this_property": ["HSE06 single point with band energies (14 atoms, 36 k-points, bands at 6 k-points): 37 s on 32 vCPUs (Intel Xeon).", "r²SCAN single point, 2 runs (14 atoms): 14 s (24 k-points) and 38 s (90 k-points) on 4 vCPUs (Intel Xeon).", "r²SCAN single point with band energies, 2 runs (14 atoms, 24 k-points): 22 s (bands at 30 k-points) and 25 s (bands at 85 k-points) on 16 vCPUs (Intel Xeon).", "r²SCAN+SOC single point with band energies (14 atoms, 24 k-points, with a search for the band edges over many further k-points): 27 s on 16 vCPUs (Intel Xeon).", "Together these used 43 vCPU-minutes.", "Of these, the runs added for a study of the band edges with spin–orbit coupling (methods run: r²SCAN, r²SCAN+SOC) used 23 vCPU-minutes.", "A calculation may also rest on runs that weren't added for it."]}}